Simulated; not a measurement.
{"formula": "K2Ce2PuSe6", "space_group": "C2/m", "property": "altermagnetism and spin splitting", "method": {"name": "r²SCAN+rVV10", "program": "dft", "known_error": "Its classing of a given order agreed with a second analysis for all 137 antiferromagnets in our tests, so it is as sure as the calculated order and structure."}, "notes": ["The values leave out spin–orbit coupling.", "The remaining notes are on the crystal's structure and ground state.", "r²SCAN leaves the 4f electron of trivalent Ce at the Fermi level, which can make an insulator a metal. A partly filled 4f shell has several states in r²SCAN, and a calculation can end in one that is up to 0.1 eV per atom above the lowest.", "A partly filled 5f shell has several states in r²SCAN, and a calculation can end in one that is up to 0.1 eV per atom above the lowest, with another gap and another ranking of the magnetic orders.", "The moments on plutonium are the spins alone, without the orbital moment, which opposes the spin and is usually as large or larger. The real moments on plutonium, and their order, may be quite different, or they may vanish. With five 5f electrons plutonium's real moment is about 1 μB at most, and with six it is zero, so a larger spin here doesn't mean a larger real moment.", "r²SCAN+rVV10 can give a metal moments that are too large, or that the real one lacks, and can choose the wrong order."], "caution": "The crystal's structure or ground state is in some doubt; see the notes after the results.", "structure": {"cell": {"a": 7.397, "b": 12.827, "c": 7.981, "beta": 108.07}, "sites": [["K", "4g", 0, 0.1675, 0], ["Ce", "4h", 0, 0.334, 0.5], ["Pu", "2c", 0, 0, 0.5], ["Se", "4i", 0.2591, 0, 0.2941], ["Se", "8j", 0.2327, 0.1661, 0.7055]], "relaxed_in": "r²SCAN+rVV10", "starting_structure": "a calculated one from the Alexandria database"}, "values": {"is_altermagnet": false, "largest_spin_moment_within_a_sphere_μB": 4.6}, "ground_state": {"method": "r²SCAN+rVV10", "program": "dft", "energy_above_hull_meV_per_atom": 38, "magnetic_order": "antiferromagnetic", "kind_of_order_is_decided_in_this_method": false}, "notes_on_the_results": {"notes": ["In the calculated order, Pu spins are opposed in 2/3 of the Pu–Pu pairs at 7.40 Å and in all at 7.98 Å. In the calculated order, Ce spins are opposed in all of the Ce–Ce pairs at 4.26 Å and in half at 4.28 Å. The real crystal's pattern can be another.", "It isn't an altermagnet, since a translation takes one spin's atoms to the other's, which makes the two spins' bands the same at every k-point. None of the orders that were searched is one.", "The remaining notes are on the crystal's structure and ground state.", "The magnetic order is undecided, since the lowest states are too close to rank with confidence.", "In its magnetic order, a distortion strains the crystal by up to 0.4% and shifts atoms by up to 0.01 Å, which is averaged out in the structure that is given.", "The ground state's Fermi level lies less than 0.1 eV below a gap of about 0.5 eV, with 2 holes between them for every 22 atoms. r²SCAN puts the filled 5f levels of plutonium too high and the empty ones too low, which can close a gap."]}}